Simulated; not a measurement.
{"series": "Responses to fields and strains: Fluorite oxides with 2 Y on cation sites and 1 anion vacancy, in a cell of 32 formula units, as a (001) film at -2% strain", "what_changes": "the host", "about": "These values are gathered from the members' own records, and the series may have further members that aren't given here. A pair of members is compared in the methods that have both. The methods disagree on it if two put it in opposite orders, each by more than any stated margin, and it's otherwise too close to tell if one is within that margin. Signs are counted likewise. A percentage is null where the mean size is within the margin. Agreement between methods doesn't show that they're right.", "quantities": [{"quantity": "the polar phase's static permittivity normal to the film", "methods_and_checks": ["DFT, for one domain at 0 K, from structures that the learned potential PET-MAD proposed. Each functional has its own relaxations. Against measurements, the static permittivity of stress-free cells in r²SCAN+rVV10 had errors of −31 to +145% (8 values) in HfO2 and its alloys and −11 to +27% (6 values) in ZrO2 and its alloys."], "members": [{"member": "Hf0.5Zr0.5O2", "r²SCAN+rVV10": 24.2, "r²SCAN": 24.6, "PBEsol": 25.1, "LDA": 24.3}, {"member": "HfO2", "r²SCAN+rVV10": 21.5, "r²SCAN": 21.9, "PBEsol": 22.4, "LDA": 21.5}, {"member": "ZrO2", "r²SCAN+rVV10": 28.0, "r²SCAN": 28.4, "PBEsol": 29.0, "LDA": 28.8}], "agreement": {"margin": 0.3, "all methods": {"on_each_member's_sign": {"agree": 3, "disagree": 0}, "on_each_pair's_order": {"agree": 3, "disagree": 0}}, "r²SCAN against r²SCAN+rVV10": {"on_each_member's_sign": {"agree": 3, "disagree": 0}, "on_each_pair's_order": {"agree": 3, "disagree": 0}, "mean_difference": 0.4, "mean_absolute_difference_as_percent_of_the_mean_size": 1.6, "mean_absolute_difference_in_changes_between_members_as_percent_of_their_mean_size": 0.0}, "PBEsol against r²SCAN+rVV10": {"on_each_member's_sign": {"agree": 3, "disagree": 0}, "on_each_pair's_order": {"agree": 3, "disagree": 0}, "mean_difference": 0.933, "mean_absolute_difference_as_percent_of_the_mean_size": 3.8, "mean_absolute_difference_in_changes_between_members_as_percent_of_their_mean_size": 1.5}, "LDA against r²SCAN+rVV10": {"on_each_member's_sign": {"agree": 3, "disagree": 0}, "on_each_pair's_order": {"agree": 3, "disagree": 0}, "mean_difference": 0.3, "mean_absolute_difference_as_percent_of_the_mean_size": 1.2, "mean_absolute_difference_in_changes_between_members_as_percent_of_their_mean_size": 12.3}}}, {"quantity": "the polar phase's e33, in C/m²", "methods_and_checks": ["DFT, for one domain at 0 K, from structures that the learned potential PET-MAD proposed. Each functional has its own relaxations. Signs are for an axis along the polarisation, as counted from the fluorite structure. This quantity wasn't checked against measurements in HfO2 or ZrO2."], "members": [{"member": "Hf0.5Zr0.5O2", "r²SCAN+rVV10": -0.91, "r²SCAN": -0.68, "PBEsol": -0.79, "LDA": -1.05}, {"member": "HfO2", "r²SCAN+rVV10": -0.84, "r²SCAN": -0.66, "PBEsol": -0.75, "LDA": -0.94}, {"member": "ZrO2", "r²SCAN+rVV10": -0.95, "r²SCAN": -0.68, "PBEsol": -0.82, "LDA": -1.14}], "agreement": {"margin": 0.015, "all methods": {"on_each_member's_sign": {"agree": 3, "disagree": 0}, "on_each_pair's_order": {"agree": 2, "disagree": 0, "too_close_to_tell": 1}}, "r²SCAN against r²SCAN+rVV10": {"on_each_member's_sign": {"agree": 3, "disagree": 0}, "on_each_pair's_order": {"agree": 2, "disagree": 0, "too_close_to_tell": 1}, "mean_difference": 0.227, "mean_absolute_difference_as_percent_of_the_mean_size": 25.2, "mean_absolute_difference_in_changes_between_members_as_percent_of_their_mean_size": 81.8}, "PBEsol against r²SCAN+rVV10": {"on_each_member's_sign": {"agree": 3, "disagree": 0}, "on_each_pair's_order": {"agree": 3, "disagree": 0}, "mean_difference": 0.113, "mean_absolute_difference_as_percent_of_the_mean_size": 12.6, "mean_absolute_difference_in_changes_between_members_as_percent_of_their_mean_size": 36.4}, "LDA against r²SCAN+rVV10": {"on_each_member's_sign": {"agree": 3, "disagree": 0}, "on_each_pair's_order": {"agree": 3, "disagree": 0}, "mean_difference": -0.143, "mean_absolute_difference_as_percent_of_the_mean_size": 15.9, "mean_absolute_difference_in_changes_between_members_as_percent_of_their_mean_size": 81.8}}}, {"quantity": "the polar phase's d33 with its plane clamped, in pm/V", "methods_and_checks": ["DFT, for one domain at 0 K, from structures that the learned potential PET-MAD proposed. Each functional has its own relaxations. Signs are for an axis along the polarisation, as counted from the fluorite structure. This quantity wasn't checked against measurements in HfO2 or ZrO2."], "members": [{"member": "Hf0.5Zr0.5O2", "r²SCAN+rVV10": -2.25, "r²SCAN": -1.68, "PBEsol": -2.04, "LDA": -2.56}, {"member": "HfO2", "r²SCAN+rVV10": -2.0, "r²SCAN": -1.56, "PBEsol": -1.85, "LDA": -2.21}, {"member": "ZrO2", "r²SCAN+rVV10": -2.39, "r²SCAN": -1.7, "PBEsol": -2.12, "LDA": -2.81}], "agreement": {"margin": 0.05, "all methods": {"on_each_member's_sign": {"agree": 3, "disagree": 0}, "on_each_pair's_order": {"agree": 2, "disagree": 0, "too_close_to_tell": 1}}, "r²SCAN against r²SCAN+rVV10": {"on_each_member's_sign": {"agree": 3, "disagree": 0}, "on_each_pair's_order": {"agree": 2, "disagree": 0, "too_close_to_tell": 1}, "mean_difference": 0.567, "mean_absolute_difference_as_percent_of_the_mean_size": 25.6, "mean_absolute_difference_in_changes_between_members_as_percent_of_their_mean_size": 64.1}, "PBEsol against r²SCAN+rVV10": {"on_each_member's_sign": {"agree": 3, "disagree": 0}, "on_each_pair's_order": {"agree": 3, "disagree": 0}, "mean_difference": 0.21, "mean_absolute_difference_as_percent_of_the_mean_size": 9.5, "mean_absolute_difference_in_changes_between_members_as_percent_of_their_mean_size": 30.8}, "LDA against r²SCAN+rVV10": {"on_each_member's_sign": {"agree": 3, "disagree": 0}, "on_each_pair's_order": {"agree": 3, "disagree": 0}, "mean_difference": -0.313, "mean_absolute_difference_as_percent_of_the_mean_size": 14.2, "mean_absolute_difference_in_changes_between_members_as_percent_of_their_mean_size": 53.8}}}, {"quantity": "the tetragonal phase's static permittivity normal to the film, with its fourfold axis in the film's plane", "methods_and_checks": ["DFT, for one domain at 0 K, from structures that the learned potential PET-MAD proposed. Each functional has its own relaxations. Against measurements, the static permittivity of stress-free cells in r²SCAN+rVV10 had errors of −31 to +145% (8 values) in HfO2 and its alloys and −11 to +27% (6 values) in ZrO2 and its alloys."], "members": [{"member": "Hf0.5Zr0.5O2", "r²SCAN+rVV10": 44.6, "r²SCAN": 51.2, "PBEsol": 47.3, "LDA": 39.0}, {"member": "HfO2", "r²SCAN+rVV10": 47.9, "r²SCAN": 60.3, "PBEsol": 50.6, "LDA": 41.0}, {"member": "ZrO2", "r²SCAN+rVV10": 43.3, "r²SCAN": 48.6, "PBEsol": 45.8, "LDA": 37.7}], "agreement": {"margin": 0.4, "all methods": {"on_each_member's_sign": {"agree": 3, "disagree": 0}, "on_each_pair's_order": {"agree": 3, "disagree": 0}}, "r²SCAN against r²SCAN+rVV10": {"on_each_member's_sign": {"agree": 3, "disagree": 0}, "on_each_pair's_order": {"agree": 3, "disagree": 0}, "mean_difference": 8.1, "mean_absolute_difference_as_percent_of_the_mean_size": 17.9, "mean_absolute_difference_in_changes_between_members_as_percent_of_their_mean_size": 154.3}, "PBEsol against r²SCAN+rVV10": {"on_each_member's_sign": {"agree": 3, "disagree": 0}, "on_each_pair's_order": {"agree": 3, "disagree": 0}, "mean_difference": 2.63, "mean_absolute_difference_as_percent_of_the_mean_size": 5.8, "mean_absolute_difference_in_changes_between_members_as_percent_of_their_mean_size": 4.3}, "LDA against r²SCAN+rVV10": {"on_each_member's_sign": {"agree": 3, "disagree": 0}, "on_each_pair's_order": {"agree": 3, "disagree": 0}, "mean_difference": -6.03, "mean_absolute_difference_as_percent_of_the_mean_size": 13.3, "mean_absolute_difference_in_changes_between_members_as_percent_of_their_mean_size": 28.3}}}, {"quantity": "the monoclinic phase's static permittivity normal to the film, with its long axis (when stress-free) along the film's normal and its twofold axis in the film's plane", "methods_and_checks": ["DFT, for one domain at 0 K, from structures that the learned potential PET-MAD proposed. Each functional has its own relaxations. Against measurements, the static permittivity of stress-free cells in r²SCAN+rVV10 had errors of −31 to +145% (8 values) in HfO2 and its alloys and −11 to +27% (6 values) in ZrO2 and its alloys."], "members": [{"member": "Hf0.5Zr0.5O2", "r²SCAN+rVV10": 15.2, "r²SCAN": 15.5, "PBEsol": 15.8, "LDA": 15.0}, {"member": "HfO2", "r²SCAN+rVV10": 14.4, "r²SCAN": 14.7, "PBEsol": 15.0, "LDA": 14.3}, {"member": "ZrO2", "r²SCAN+rVV10": 16.0, "r²SCAN": 16.3, "PBEsol": 16.6, "LDA": 15.7}], "agreement": {"margin": 0.2, "all methods": {"on_each_member's_sign": {"agree": 3, "disagree": 0}, "on_each_pair's_order": {"agree": 3, "disagree": 0}}, "r²SCAN against r²SCAN+rVV10": {"on_each_member's_sign": {"agree": 3, "disagree": 0}, "on_each_pair's_order": {"agree": 3, "disagree": 0}, "mean_difference": 0.3, "mean_absolute_difference_as_percent_of_the_mean_size": 2.0, "mean_absolute_difference_in_changes_between_members_as_percent_of_their_mean_size": 0.0}, "PBEsol against r²SCAN+rVV10": {"on_each_member's_sign": {"agree": 3, "disagree": 0}, "on_each_pair's_order": {"agree": 3, "disagree": 0}, "mean_difference": 0.6, "mean_absolute_difference_as_percent_of_the_mean_size": 3.9, "mean_absolute_difference_in_changes_between_members_as_percent_of_their_mean_size": 0.0}, "LDA against r²SCAN+rVV10": {"on_each_member's_sign": {"agree": 3, "disagree": 0}, "on_each_pair's_order": {"agree": 3, "disagree": 0}, "mean_difference": -0.2, "mean_absolute_difference_as_percent_of_the_mean_size": 1.3, "mean_absolute_difference_in_changes_between_members_as_percent_of_their_mean_size": 12.5}}}]}